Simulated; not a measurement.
{"material": "amorphous Sn₇₀Zn₃₀ oxide", "nominal_atomic_percent": {"O": 62.96, "Sn": 25.93, "Zn": 11.11}, "how_its_cells_were_made": "The learned potential PET-MAD-S 1.6 cooled 6 melts of about 100 atoms (starting temperature 3200 to 3700 K) at 70 to 81 K/ps, with its pressure corrected to DFT's, to 45% of their starting temperature, and then to 300 K in a few ps. VASP, in r²SCAN+rVV10 without spin, then relaxed each glass's atoms and volume at 0 K. Springs kept the hot anions from pairing. So fast a quench leaves more disorder than a real glass has, and the composition may really crystallise or unmix.", "cell": "Number 2 of 6. One cell's values scatter about the glass's.", "atoms_in_the_cell": {"O": 63, "Sn": 26, "Zn": 11}, "structure": {"method": "A learned potential's quench, last relaxed in r²SCAN+rVV10 by our DFT code.", "cubic_cell_side_angstrom": 10.813, "positions_angstrom": {"O": [[7.48, 0.87, 0.46], [5.94, 9.33, 9.98], [1.71, 9.74, 2.6], [9.9, 7.11, 5.47], [8.79, 1.15, 4.55], [6.33, 5.4, 8.85], [3.79, 10.74, 8.95], [4.33, 7.68, 7.64], [4.57, 6.8, 10.78], [1.96, 3.93, 3.35], [1.68, 4.77, 0.61], [7.5, 6.59, 2.75], [1.5, 9.81, 7.53], [6.11, 1.42, 5.13], [4.64, 3.75, 10.46], [0.85, 1.74, 4.76], [4.34, 10.54, 1.36], [1.78, 10.41, 10.56], [6.72, 4.74, 1.13], [5.41, 2.31, 2.14], [0.4, 3.89, 6.24], [9.74, 4.12, 3.82], [4.52, 7.17, 4.56], [1.96, 1.94, 9.32], [2.6, 2.21, 1.09], [8.93, 5.68, 7.64], [3.13, 1.92, 6.66], [4.31, 9.85, 4.43], [5.86, 2.18, 7.87], [3.17, 4.93, 8.62], [8.49, 2.94, 6.87], [10.28, 0.15, 2.06], [5.09, 10.19, 6.83], [1.86, 7.97, 5.02], [2.87, 7.36, 2.27], [10.32, 1.16, 7.48], [10.22, 1.63, 10.08], [9.5, 5.36, 1.42], [5.58, 8.37, 2.08], [8.24, 6.9, 10.28], [2.82, 5.11, 5.58], [10.75, 2.89, 1.39], [7.11, 8.15, 8.14], [8.2, 9.12, 0.58], [10.57, 9.82, 5.02], [3.52, 2.08, 4.11], [1.16, 6.87, 7.56], [10.27, 9.85, 9.88], [0.74, 6.17, 3.51], [4.33, 5.09, 2.94], [5.21, 4.26, 6.48], [5.32, 1.33, 10.32], [7.85, 3.19, 9.86], [10.4, 4.39, 9.41], [6.89, 4.11, 4.38], [7.76, 0.08, 8.56], [7.17, 10.53, 2.94], [9.56, 8.61, 7.62], [8.04, 2.68, 2.12], [7.49, 9.04, 5.49], [0.02, 7.69, 0.93], [6.53, 6.72, 6.02], [9.47, 8.54, 3.0]], "Sn": [[3.39, 0.85, 10.71], [6.41, 9.98, 1.13], [9.27, 1.53, 1.07], [6.36, 2.84, 0.45], [3.74, 9.08, 2.62], [8.48, 9.12, 9.32], [3.68, 3.21, 2.45], [5.66, 7.32, 9.24], [0.42, 9.58, 0.91], [8.29, 7.34, 6.64], [4.27, 0.78, 5.48], [0.7, 0.33, 8.85], [2.77, 6.3, 3.94], [5.77, 0.23, 8.67], [8.88, 7.35, 1.43], [8.36, 5.08, 9.48], [8.02, 4.62, 2.75], [10.01, 2.16, 5.77], [0.46, 8.42, 6.45], [4.88, 3.93, 8.47], [0.37, 4.63, 2.28], [5.51, 8.48, 5.71], [8.68, 9.97, 4.16], [0.86, 3.19, 10.42], [6.7, 3.02, 6.1], [2.2, 3.17, 5.35]], "Zn": [[10.48, 5.37, 5.08], [8.73, 1.82, 8.62], [6.87, 1.6, 3.34], [0.1, 5.32, 7.81], [5.55, 5.48, 4.84], [5.59, 6.37, 1.73], [0.48, 8.15, 3.55], [3.31, 5.38, 10.59], [0.79, 0.22, 3.7], [3.26, 9.25, 7.95], [2.93, 6.22, 7.21]]}}, "density": {"method": "The volume that VASP's r²SCAN+rVV10 gave after the learned potential's quench.", "known_error": "It was 4% from the measured density (root mean square) in 45 oxide glasses and dense films.", "g_per_cm3": 6.32}, "thermal_conductivity": {"method": "Calculated by the harmonic theory of Allen and Feldman, in r²SCAN+rVV10 without spin, by our plane-wave PAW DFT code. That relaxed the cell's atoms again at its volume, to 0.003 eV/Å, and found its force constants by perturbation theory, at 500 eV and Γ. They were interpolated to 4×4×4 wavevectors, with the long-ranged forces of the Born charges. A mode's diffusivity sums its couplings to the others by the heat flux, and we gave that sum's delta function a Gaussian's standard deviation of 1 meV, which is four spacings of the lower half of the modes. The modes have Bose–Einstein statistics, and the structure is frozen at every temperature. Anharmonicity, the long free paths of sound waves, any electrons' heat and a film's interfaces are left out.", "known_error": "It usually reads low, and it failed its check on films. For about 55 bulk oxide glasses at room temperature, it gave a median 0.8 of the measured value, and 0.65 to 1.1 for eight in ten. About a quarter of those were measured as diffusivities, which we multiplied by our own heat capacities. For 19 oxide and nitride films the median was 0.8 too, but that range was 0.5 to 1.6, and it predicted the changes between one laboratory's films no better than assuming none. In–Zn and In–Ga–Zn oxides read 0.45 to 0.75, and no oxide of Hf or Zr could be checked. Other temperatures are nearly unchecked, and the cold values can be much lower still, as Si₃N₄'s was at 100 K.", "at_300_k_w_per_m_k": 0.801, "along_x_y_and_z_at_300_k_w_per_m_k": [0.851, 0.821, 0.731], "by_temperature_w_per_m_k": {"100 K": 0.442, "150 K": 0.585, "200 K": 0.684, "250 K": 0.752, "300 K": 0.801, "400 K": 0.861, "500 K": 0.894, "600 K": 0.914}}, "dielectric_response": {"method": "Perturbation theory in r²SCAN+rVV10 by our DFT code, on a shifted 2×2×2 mesh, with the ions' part from the harmonic modes at Γ. One soft mode can dominate that part in a cell.", "known_error": "These weren't themselves checked against measurements. In 356 oxide cells both constants were a median 2% above those of a method in VASP, whose static constant erred by about 25% against measured oxides. That one was 1.6 to 1.8 times too high for five of nine films with much La or Zr, and only 0.4 to 0.6 of the four highest measured constants, those of Nb₂O₅, SrTa₂O₆, LaLuO₃ and a bismuth borate.", "electronic_dielectric_constant": 4.26, "static_dielectric_constant": 14.1, "mean_born_charges_e": {"O": -2.06, "Sn": 4.06, "Zn": 2.21}}, "run_times": ["r²SCAN+rVV10 relaxation, perturbation theory with a field and Allen–Feldman sums in our DFT code (100 atoms): 661 s on 16 vCPUs (AMD EPYC)."]}